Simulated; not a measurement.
{"formula": "In2F3", "space_group": "C2/m", "property": "phonon spectrum", "method": {"name": "harmonic phonons by finite displacements in r²SCAN", "program": "The DFT code for the forces and phonopy 4.13 for the interpolation, with our own scripts for the force constants and sums", "known_error": "In our tests of r²SCAN on insulators without moments, the highest optical frequency at Γ, without any longitudinal shift, was typically 1.3% from the measured one (91 crystals) and the entropy at 298 K 1.2% (62), with nine in ten within about 6 and 4%, but one soft polar mode was 30% too low."}, "notes": ["The force constants are from frozen waves at 6 distinct wavevectors, on a superlattice that is at least 8 Å across.", "The LO–TO splitting is from Born charges and ε∞ found by perturbation theory with r²SCAN.", "The optical frequencies at Γ are without the shift of the longitudinal modes.", "The sums over the modes are given whether or not the crystal survives to each temperature, and leave out anharmonicity and thermal expansion.", "An instability between the calculated wavevectors could be missed, as could a weak one to a uniform strain.", "The Debye temperature is that of a Debye spectrum with the same mean frequency, and can lie far from the usual one, which rests on the sound waves.", "The dispersion's lines are in the reciprocal axes of the conventional cell, and run from Γ up to the wave that doubles the primitive cell. A point with * is interpolated, which is least sure for the lowest branches, and can make a real mode imaginary. At ζ = 0 the longitudinal modes have their shift for that direction. On a superlattice under 10 Å across, a low mode with * can be off by half or more, as one was in our test of HfVGe. Here the interpolation may well make the lowest modes too soft.", "Wavevectors q are in the reciprocal axes of the conventional cell.", "The remaining notes are on the crystal's structure and ground state.", "The gap of a halide in r²SCAN is typically 25 to 35% too narrow, by our tests."], "caution": "Some of these results are doubtful; see the notes after them.", "values": {"has_imaginary_modes": false, "highest_frequency_cm-1": 470, "optical_frequencies_at_gamma_cm-1": [45, 51, 54, 65, 74, 79, 90, 125, 125, 134, 142, 154, 174, 176, 183, 194, 212, 212, 242, 246, 260, 303, 340, 360, 364, 369, 385], "highest_longitudinal_frequency_at_gamma_cm-1": 419, "frequencies_at_zone_boundary_cm-1": {"q = (1, 0, 0)": [32, 34, 40, 40, 52, 65, 66, 70, 76, 105, 118, 128, 133, 149, 150, 175, 180, 180, 194, 212, 218, 245, 261, 283, 338, 345, 363, 365, 369, 396], "q = (1, 0, 1/2)": [32, 46, 50, 50, 59, 65, 65, 70, 85, 89, 126, 132, 132, 146, 155, 167, 174, 198, 202, 209, 221, 243, 263, 265, 289, 344, 362, 373, 385, 422], "q = (0, 0, 1/2)": [35, 46, 49, 49, 58, 66, 67, 69, 70, 93, 123, 137, 142, 144, 147, 173, 175, 197, 198, 209, 210, 236, 259, 276, 337, 338, 362, 371, 373, 425], "q = (1/2, 1/2, 1/2)": [37, 40, 52, 58, 68, 77, 79, 90, 100, 119, 122, 135, 153, 156, 162, 164, 174, 184, 187, 205, 235, 255, 261, 265, 287, 291, 324, 366, 388, 470], "q = (1/2, 1/2, 0)": [38, 48, 52, 61, 74, 78, 82, 84, 89, 100, 100, 122, 141, 158, 159, 174, 189, 204, 208, 221, 233, 247, 262, 282, 287, 318, 321, 368, 376, 456]}, "dispersion_cm-1": {"(ζ, 0, 0)": {"ζ = 0": [0, 0, 0, 51, 54, 57, 65, 74, 90, 116, 125, 125, 134, 142, 154, 174, 176, 183, 194, 212, 212, 242, 248, 303, 340, 347, 364, 369, 371, 385], "ζ = 1/2*": [20, 20, 33, 48, 49, 58, 65, 72, 89, 109, 119, 130, 130, 146, 153, 176, 177, 182, 193, 212, 216, 242, 252, 297, 338, 346, 364, 366, 369, 392], "ζ = 1": [32, 34, 40, 40, 52, 65, 66, 70, 76, 105, 118, 128, 133, 149, 150, 175, 180, 180, 194, 212, 218, 245, 261, 283, 338, 345, 363, 365, 369, 396]}, "(0, ζ, 0)": {"ζ = 0": [0, 0, 0, 45, 54, 57, 65, 74, 79, 90, 125, 125, 142, 154, 158, 174, 183, 194, 212, 212, 230, 242, 246, 260, 303, 340, 360, 369, 385, 419], "ζ = 1/2*": [38, 46, 52, 66, 74, 77, 78, 86, 89, 99, 100, 122, 141, 159, 159, 174, 187, 206, 206, 221, 232, 247, 263, 284, 285, 318, 321, 368, 376, 456], "ζ = 1": [32, 34, 40, 40, 52, 65, 66, 70, 76, 105, 118, 128, 133, 149, 150, 175, 180, 180, 194, 212, 218, 245, 261, 283, 338, 345, 363, 365, 369, 396]}, "(0, 0, ζ)": {"ζ = 0": [0, 0, 0, 47, 51, 54, 65, 74, 79, 90, 125, 132, 134, 142, 154, 176, 182, 183, 212, 212, 216, 242, 255, 303, 322, 340, 364, 369, 385, 408], "ζ = 1/4*": [22, 26, 36, 52, 53, 60, 62, 70, 83, 101, 113, 133, 138, 142, 146, 176, 181, 190, 205, 206, 223, 234, 257, 286, 333, 339, 363, 371, 377, 418], "ζ = 1/2": [35, 46, 49, 49, 58, 66, 67, 69, 70, 93, 123, 137, 142, 144, 147, 173, 175, 197, 198, 209, 210, 236, 259, 276, 337, 338, 362, 371, 373, 425]}}, "density_of_states": {"bin_width_cm-1": 25, "percent_of_modes": [1, 8, 11, 11, 7, 9, 6, 8, 8, 4, 6, 4, 3, 3, 4, 3, 1, 1, 1]}, "mean_frequency_cm-1": 182, "mean_frequency_by_element_cm-1": {"In": 111, "F": 230}, "debye_temperature_of_the_mean_frequency_K": 350, "widest_gap_cm-1": 0, "zero_point_energy_meV_per_atom": 33.9, "vibrational_free_energy_meV_per_atom": {"50 K": 33, "100 K": 28, "200 K": 7, "298 K": -24, "600 K": -161, "1000 K": -403}, "vibrational_entropy_J_per_K_mol_atoms": {"50 K": 5.3, "100 K": 13.3, "200 K": 25.9, "298 K": 34.8, "600 K": 51.4, "1000 K": 64.0}, "isochoric_heat_capacity_J_per_K_mol_atoms": {"50 K": 8.1, "100 K": 15.0, "200 K": 21.0, "298 K": 23.0, "600 K": 24.4, "1000 K": 24.7}, "isochoric_specific_heat_at_298_K_J_per_g_K": 0.401, "mean_on_site_force_constant_N_per_m": {"In": 123, "F": 72}, "rms_displacement_along_one_axis_at_298_K_Å": null, "rms_displacement_along_one_axis_at_0_K_Å": null, "rms_displacement_by_axis_at_298_K_Å": null}, "structure": {"cell": {"a": 15.227, "b": 4.276, "c": 5.999, "beta": 112.8}, "sites": [["In", "4i", 0.0349, 0, 0.2507], ["In", "4i", 0.2676, 0, 0.7979], ["F", "4i", 0.0874, 0, 0.6434], ["F", "4i", 0.1932, 0, 0.377], ["F", "4i", 0.438, 0, 0.6792]], "relaxed_in": "r²SCAN", "starting_structure": "a calculated one from the Alexandria database"}, "ground_state": {"method": "r²SCAN", "program": "dft", "energy_above_hull_meV_per_atom": 1, "magnetic_order": "none"}, "notes_on_the_results": {"notes": ["No mode is imaginary at the wavevectors that were calculated. Between them the interpolation dips to 14i cm⁻¹ in a few modes, which is probably its own error. Calculated directly at q = (2/5, 0, −1/5), where it gave 14i, the lowest mode is 18 cm⁻¹.", "The zone's boundary is listed only where a wave doubles the cell. The softest mode there has 84% of its kinetic energy on In and 16% on F. In moves furthest.", "The spectrum has no gap wider than 6 cm⁻¹.", "The displacements are unsettled and may be far off, and the sums at 50 to 200 K are less sure than the rest, since they rest on the longest waves, which the interpolation makes too soft."]}, "run_times": {"this_property": ["r²SCAN single point, 22 runs (10 atoms): from 14 s (200 k-points) to 27 s (160 k-points) on 4 vCPUs (AMD EPYC), summing to 9.1 min.", "r²SCAN single point, 72 runs: from 12 s (20 atoms, 80 k-points) to 79 s (50 atoms, 40 k-points) on 16 vCPUs (AMD EPYC), summing to 25 min.", "r²SCAN DFPT permittivity and Born charges with their ground state (10 atoms, 100 k-points, further k-points of its own for the field's response): 26 s on 16 vCPUs (AMD EPYC).", "phonopy, phonon spectrum and thermal properties from given force constants (10 atoms): 5 s on 4 vCPUs (Intel Xeon).", "phonopy, phonon density of states from given force constants (10 atoms): 3 s on 4 vCPUs (Intel Xeon).", "phonopy, phonon dispersion from given force constants (10 atoms): 2 s on 4 vCPUs (AMD EPYC).", "Together these used 7.4 vCPU-hours."]}}